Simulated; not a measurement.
{"formula": "Zn4Ta2O9", "space_group": "P-1", "property": "Bader charges", "method": {"name": "r²SCAN, with Bader's analysis of the density", "program": "our DFT code", "known_error": "In our tests on over 100 crystals, our DFT code's and VASP's mean charges of an element differed by 0.01 e in the median, and by about 0.3 e at most, in perchlorates, where our DFT code's match a calculation with all the electrons."}, "notes": ["Sites are numbered by element in the order of the structure's list, and are given only where an element's atoms differ by 0.05 e or more.", "A Bader charge is not an oxidation state: in a salt it's usually smaller, and in an alloy it also counts how the atoms share the space.", "Our own script averages the atoms' charges, and gives any maximum of the density on a bond between two like atoms of a non-metal or metalloid to those atoms.", "The values leave out spin–orbit coupling.", "The remaining notes are on the crystal's structure and ground state.", "In a wide-gap oxide of Ti, V, Nb, Ta, Mo or W, the gap in r²SCAN is typically 0 to 15% below the measured edge of absorption, by our tests."], "values": {"mean_charges_e": {"Zn": 1.37, "Ta": 3.03, "O": -1.28}, "charges_of_unlike_sites_e": {"O1": -1.27, "O2": -1.29, "O3": -1.25, "O4": -1.3, "O5": -1.27, "O6": -1.26, "O7": -1.25, "O8": -1.3, "O9": -1.28, "O10": -1.29, "O11": -1.25, "O12": -1.29, "O13": -1.32, "O14": -1.25, "O15": -1.28, "O16": -1.27, "O17": -1.27, "O18": -1.33}, "mean_basin_volumes_Å3": {"Zn": 9.9, "Ta": 9.1, "O": 13.0}}, "structure": {"cell": {"a": 8.735, "b": 8.805, "c": 10.367, "alpha": 87.17, "beta": 87.34, "gamma": 61.31}, "sites": [["Zn", "2i", 0.0068, 0.258, 0.2308], ["Zn", "2i", 0.04, 0.3441, 0.5664], ["Zn", "2i", 0.1028, 0.561, 0.0585], ["Zn", "2i", 0.2215, 0.8006, 0.2571], ["Zn", "2i", 0.3283, 0.5955, 0.5453], ["Zn", "2i", 0.3394, 0.0641, 0.0695], ["Zn", "2i", 0.3611, 0.6738, 0.9613], ["Zn", "2i", 0.4283, 0.8951, 0.4522], ["Ta", "1a", 0, 0, 0], ["Ta", "1b", 0, 0, 0.5], ["Ta", "2i", 0.3068, 0.002, 0.7423], ["Ta", "2i", 0.3251, 0.3538, 0.2969], ["Ta", "2i", 0.3328, 0.3532, 0.8009], ["O", "2i", 0.0898, 0.0483, 0.3373], ["O", "2i", 0.0926, 0.7593, 0.9417], ["O", "2i", 0.0969, 0.056, 0.8372], ["O", "2i", 0.1166, 0.7537, 0.446], ["O", "2i", 0.1267, 0.4128, 0.9074], ["O", "2i", 0.1259, 0.4076, 0.4061], ["O", "2i", 0.218, 0.5631, 0.701], ["O", "2i", 0.2233, 0.9527, 0.5829], ["O", "2i", 0.2228, 0.2639, 0.1712], ["O", "2i", 0.2303, 0.9139, 0.078], ["O", "2i", 0.2378, 0.572, 0.2019], ["O", "2i", 0.2407, 0.2351, 0.6728], ["O", "2i", 0.4099, 0.0869, 0.8798], ["O", "2i", 0.4364, 0.4216, 0.9253], ["O", "2i", 0.442, 0.7668, 0.813], ["O", "2i", 0.4527, 0.4008, 0.4247], ["O", "2i", 0.4542, 0.7534, 0.3108], ["O", "2i", 0.4631, 0.0924, 0.3756]], "relaxed_in": "r²SCAN", "starting_structure": "a calculated one from the Materials Project"}, "ground_state": {"method": "r²SCAN", "program": "our DFT code", "energy_above_hull_meV_per_atom": 29, "magnetic_order": "none"}, "run_times": {"this_property": ["Our DFT code, r²SCAN single point with Bader charges (60 atoms, 75 k-points): 1.8 min on 16 vCPUs (AMD EPYC)."]}}